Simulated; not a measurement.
{"formula": "RuGe", "space_group": "P2_13", "property": "point defect", "of": {"defect": "Ga on Ge's site"}, "method": {"name": "r²SCAN supercell at one k-point, searched from several starting structures in PBEsol, corrected for its size, and set against HSE06's band edges", "program": "VASP 6.6.1, with our DFT code for the band edges and the permittivity, and pydefect 0.10.1 for the correction", "known_error": "Twenty-four acceptors' levels were 0.26 eV from measured ones on average, and mostly too deep; formation energies were 0.5 eV off for Schottky and Frenkel pairs, nearly all in halides, and a like calculation of neutral oxygen vacancies was 0.8 eV off."}, "notes": ["This method can miss carriers that trap themselves on low-spin Co in its oxides, so it may miss one on Ru here, and a shallow level may in truth be deep.", "Only the nearest neighbours are listed, so longer bonds may be left out.", "The remaining notes are on the crystal's structure and ground state.", "In an intermetallic compound, boride, carbide or silicide of a transition metal, the gap in r²SCAN can be too wide as well as too narrow."], "caution": "Some of these results are doubtful; see the notes after them.", "structure": {"cell": {"a": 4.854}, "sites": [["Ru", "4a", 0.3727, 0.3727, 0.3727], ["Ge", "4a", 0.6639, 0.6639, 0.6639]], "relaxed_in": "r²SCAN", "starting_structure": "a calculated one from the Materials Project"}, "values": {"host_band_gap_eV": 0.61, "stable_charges": [0, -1], "transition_levels": [{"charges": "0/-1", "above_valence_band_eV": 0.01, "below_conduction_band_eV": 0.6, "kind": "shallow acceptor"}], "formation_energy_with_fermi_level_at_valence_band_top_eV": {"0": 0.24, "-1": 0.25}, "formation_energy_with_fermi_level_in_mid_gap_eV": -0.06, "growth_for_these_energies": {"favours_the_defect": "most", "chemical_potentials_from_elements_at_0_K_eV": {"Ga": -0.67, "Ge": -0.54}, "in_equilibrium_with": ["the phases into which the crystal would decompose, in its place", "solid Ru₃Ga₂Ge (structure by analogy)"]}}, "ground_state": {"method": "r²SCAN", "program": "our DFT code", "energy_above_hull_meV_per_atom": 7, "magnetic_order": "none"}, "notes_on_the_results": {"notes": ["Charges from +1 to −1 were calculated, in a supercell of 64 atoms whose images lie 9.7 Å apart. There, at one mean-value k-point, away from Γ, VASP relaxed six defect structures with PBEsol, and then, with r²SCAN, the best at each charge that the defect held. A relaxation stops, often at its first step in the second functional, once it is predicted to gain under 4 meV more in the first or 8 meV in the second, and that gain is counted. One that runs out of steps may have up to 50 meV left. The size correction (after Kumagai and Oba) uses a static permittivity of 54, from our DFT code's perturbation theory with r²SCAN. That functional gives this crystal a direct gap of only 0.29 eV, so the permittivity is a rough one, from a coarse k-mesh that avoids the points of high symmetry.", "Aligned by the mean electrostatic potential, HSE06's valence-band top lies 0.24 eV below r²SCAN's, and its conduction-band bottom 0.19 eV above r²SCAN's, whose gap is 0.19 eV with the supercell's settings. Unless it is said below, a deep level stays put while those edges move, so its depth changes by that edge's shift.", "The level (0/−1) is shallow: no deeper state of its hole was found by a search that began in PBEsol, and a hydrogen-like model with a calculated band mass of 1.7 free-electron masses binds it by under 0.01 eV.", "At a charge of −1, it has 7 Ru at 2.48 to 2.80 Å and 6 Ge at 2.99 Å, where Ge had 7 Ru at 2.45 to 2.80 Å and 6 Ge at 3.02 Å.", "These energies put the crystal 7 meV per atom above its competing phases of other formulas, which is within the functional's error, so it is taken as level with them, which narrows the chemical potentials' range or fixes them.", "With the Fermi level less than 0.36 eV below the conduction-band bottom its energy is below zero, so it would form until it had pushed the Fermi level back.", "The remaining notes are on the crystal's structure and ground state.", "Learned potentials relaxed some other structures of this formula and put them higher, and DFT didn't calculate them, so one may still be lower."]}, "run_times": {"this_property": ["Our DFT code, r²SCAN single point (8 atoms, 5×5×5 k-mesh): 4 s on 4 vCPUs (AMD EPYC 9R45).", "Our DFT code, HSE06 single point with band energies, 4 runs (8 atoms, 128 k-points): from 33 s (bands at 2 k-points) to 2.5 min (bands at 15 k-points) on 16 vCPUs (AMD EPYC), summing to 7.3 min.", "Our DFT code, r²SCAN single point with band energies (8 atoms, 250 k-points, bands at 4 k-points): 8 s on 4 vCPUs (AMD EPYC).", "Our DFT code, r²SCAN DFPT permittivity and Born charges with their ground state (8 atoms, 5×5×5 k-mesh): 4.9 min on 4 vCPUs (AMD EPYC).", "Our DFT code, r²SCAN DFPT Γ-point phonons with their ground state (8 atoms, 5×5×5 k-mesh): 17 min on 4 vCPUs (AMD EPYC).", "pydefect, finite-size charge corrections, 5 runs: 2 to 3 s each on 4 vCPUs, summing to 12 s.", "Its runs, timed or not, include those on the perfect crystal, and any on an element, but not those behind its hull of competing phases."]}}